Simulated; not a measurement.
{"formula": "ThNBr", "space_group": "P4/nmm", "property": "point defect", "of": {"defect": "C on N's site"}, "method": {"name": "HSE06 supercell at one k-point, with the atoms held where r²SCAN+rVV10 left them after a search in PBEsol, and corrected for its size", "program": "VASP 6.6.1, with our DFT code for the band gap and the permittivities, and pydefect 0.10.1 for the correction"}, "notes": ["Charges from +3 to −1 were calculated, in a supercell of 48 atoms whose images lie 11.2 Å apart. There, at one mean-value k-point, away from Γ, VASP relaxed 17 defect structures with PBEsol, and then, with r²SCAN+rVV10, the best at each charge that the defect held. A relaxation stops, often at its first step in the second functional, once it is predicted to gain under 4 meV more in the first or 8 meV in the second, and that gain is counted. One that runs out of steps may have up to 50 meV left. The size correction (after Kumagai and Oba) uses a static permittivity of 11 to 25 by axis.", "VASP then ran HSE06 on six of the defect's structures and on the perfect cell, with the atoms held. Those are the states that were stable in r²SCAN or might become so, and the hybrid hasn't tested any other charge. The valence-band top is the perfect cell's highest level, moved by r²SCAN's step from its k-point to the true top, and the gap of 3.6 eV is HSE06's by our DFT code. These values leave out spin–orbit coupling, which hardly changes the ground state's gap.", "The remaining notes are on the crystal's structure and ground state.", "The gap in r²SCAN+rVV10 is typically 20 to 30% too narrow, by our tests."], "caution": "Some of these results are doubtful; see the notes after them.", "values": {"host_band_gap_eV": 3.63, "stable_charges": [3, -1], "further_charges_may_be_stable": true, "transition_levels": [{"charges": "+3/-1", "above_valence_band_eV": 1.61, "below_conduction_band_eV": 2.02}]}, "structure": {"origin_choice": 2, "cell": {"a": 4.093, "c": 7.585}, "sites": [["Th", "2c", 0.25, 0.25, 0.1514], ["N", "2a", 0.75, 0.25, 0], ["Br", "2c", 0.25, 0.25, 0.6334]], "relaxed_in": "r²SCAN+rVV10", "starting_structure": "a calculated one from the Materials Project"}, "ground_state": {"method": "r²SCAN+rVV10", "program": "our DFT code", "energy_above_hull_meV_per_atom": 0, "magnetic_order": "none"}, "notes_on_the_results": {"notes": ["As the Fermi level rises through the gap, the defect's charge goes from +3 to −1. (+3/−1) lies 1.61 eV above the valence-band top and 2.02 eV below the conduction-band bottom. It takes more than one electron at once (negative U), and there the charge +2 lies 0.27 eV higher, +1 lies 1.02 eV higher and 0 lies 0.33 eV higher.", "Counting from the valence-band top, the study from r²SCAN+rVV10's energies, in the same gap, has (+3/−1) at 1.58 eV.", "At a charge of −1, it has 4 Th at 2.34 Å, where N had 4 Th at 2.35 Å. At a charge of +3, it has 1 N at 1.32 Å and 2 Th at 2.45 Å, where N had 4 Th at 2.35 Å (of which 2 Th are now 2.87 Å away), and lies 0.7 Å off the site, and one N atom has moved 0.9 Å towards the defect's site.", "Much of the conduction-band bottom lies on Th, whose 5f levels r²SCAN+rVV10 misplaces, so the defect's levels are less sure than usual.", "No charge more positive than +3 was calculated, though it may reach one, so a level may be missing. Only the nearest neighbours are listed, so longer bonds may be left out.", "HSE06 often makes so wide a gap too narrow, by a few tenths of an eV or, in the widest, by over 2 eV, so levels may lie further from one edge or both than is given, and one just inside the true gap may be missed.", "The remaining notes are on the crystal's structure and ground state.", "The crystal's strongest bonds, judged by their lengths, formed layers before its relaxation, and now form a three-dimensional network."], "on_the_method": {"known_error": "Only two deep acceptors' levels were checked, which were 0.06 and 0.13 eV deeper than measured."}}, "run_times": {"this_property": ["Our DFT code, r²SCAN single point, 2 runs (6 atoms): 5 s (64 k-points) and 7 s (294 k-points) on 4 vCPUs (AMD EPYC).", "Our DFT code, r²SCAN single point with band energies, 2 runs (6 atoms, 64 k-points): 6 s (bands at 10 k-points) and 8 s (bands at 67 k-points) on 4 vCPUs (AMD EPYC).", "Our DFT code, HSE06 single point with band energies (6 atoms, 64 k-points, bands at 1 k-point): 24 s on 16 vCPUs (AMD EPYC).", "Our DFT code, r²SCAN single point with band energies (6 atoms, 144 k-points, bands at 4 k-points): 8 s on 4 vCPUs (AMD EPYC).", "Our DFT code, r²SCAN DFPT Γ-point phonons, permittivity and Born charges with their ground state (6 atoms, 64 k-points, further k-points of its own for the field's response): 33 s on 4 vCPUs (AMD EPYC).", "pydefect, finite-size charge corrections, 28 runs: 1 to 3 s each on 4 vCPUs, summing to 60 s.", "Its runs, timed or not, include those on the perfect crystal, and the semilocal search for the defect's structures."]}}